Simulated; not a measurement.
{"formula": "CaFeTeO6", "space_group": "P-31c", "property": "lattice thermal conductivity", "of": {"temperature_K": 300}, "method": {"name": "the phonons' Boltzmann equation by relaxation times, with three-phonon and isotope scattering but none by spins, and wave-like tunnelling between branches, on forces from r²SCAN+U", "program": "The DFT code and phono3py 4.13, with our own scripts for the force constants", "known_error": "In our tests near 300 K, some in PBEsol, crystals that were too anharmonic for this method or had imaginary modes came out at 0.3 to 4 times the measured value."}, "notes": ["The crystal is taken as perfectly ordered, and any mixing of its elements on one kind of site, as in a solid solution, would usually lower the conductivity, and greatly if their masses differ widely.", "The values leave out spin–orbit coupling.", "The remaining notes are on the crystal's structure and ground state.", "In our tests on oxides, the gap in r²SCAN with a U missed measured ones by 0.5 eV on average, and was about as often too wide as too narrow.", "r²SCAN+U can choose the wrong magnetic order, or give one to a crystal that really has none."], "caution": "Some of these results are doubtful; see the notes after them.", "values": {"conductivity_W_per_m_K": null}, "structure": {"cell": {"a": 5.108, "c": 10.097}, "sites": [["Ca", "2b", 0, 0, 0], ["Fe", "2c", "1/3", "2/3", 0.25], ["Te", "2d", "2/3", "1/3", 0.25], ["O", "12i", -0.0032, 0.3707, 0.1438]], "relaxed_in": "r²SCAN+U (U = 2.5 eV on Fe)", "starting_structure": "a calculated one from the Alexandria database"}, "ground_state": {"method": "r²SCAN+U", "program": "dft", "energy_above_hull_meV_per_atom": 34, "magnetic_order": "ferromagnetic", "kind_of_order_is_decided_in_this_method": false}, "notes_on_the_results": {"notes": ["The conductivity isn't settled, since the fitted force constants give imaginary phonons, among them one of 250i cm⁻¹ at Γ, with 89% of its kinetic energy on O. That may be the fit's error or a real instability.", "With the imaginary modes simply left out, phono3py gives 5.7 W/(m K) at 300 K, as a mean over directions, with principal values from 2.4 to 7.3. That is by relaxation times and tunnelling, and without four-phonon scattering. It may be far off, and counts as no value. In our test in DFT, five real crystals with modes of up to 110i cm⁻¹ came out at 0.3 to 1.9 times their measured conductivities.", "The forces are those of the ferromagnetic state that was calculated, at 0 K. Its spins or orbitals then have less symmetry than the crystal, so the fit averages the force constants over their domains, and misses the harmonic forces by 6.3%. Heat that the spins carry is left out, and so is their scattering of phonons. That scattering would lower the lattice's part, above all where the spins are disordered. In our test at 300 K, MnF₂, MnO and MnTe, and NiO and Fe₂O₃ with a U, came out at 0.7 to 1.4 times their measured conductivities, but Cr₂O₃ at 3.4 times.", "A separate calculation of its harmonic spectrum, by frozen waves, found no imaginary mode at its own wavevectors.", "The remaining notes are on the crystal's structure and ground state.", "The magnetic order is undecided, since the lowest states are too close to rank with confidence.", "The gap depends on the order: in r²SCAN+U and on the same k-points, another state, with opposed spins and no net moment, has a gap that is 0.14 eV wider.", "A distortion to a lower symmetry strains the crystal by up to 2.5% and shifts atoms by up to 0.07 Å, which is averaged out in the structure that is given."]}, "run_times": {"this_property": ["Drawing of randomly displaced supercells: 2 s on 4 vCPUs (AMD EPYC).", "r²SCAN+U single point, 82 runs (spin-polarised): from 36 s (54 atoms, 3×3×3 k-mesh) to 7.4 min (90 atoms, 30 k-points) on 16 vCPUs, summing to 3.2 h.", "PBEsol+U single point, 12 runs (18 atoms, spin-polarised): from 7 s (24 k-points, light settings) to 27 s (42 k-points) on 4 vCPUs, summing to 3.3 min.", "PBEsol+U single point, 2 runs (18 atoms, 192 k-points, spin-polarised): 19 to 20 s each on 16 vCPUs.", "PBEsol+U search for the lowest filling of the orbitals, 2 runs (18 atoms, 12 k-points, spin-polarised, light settings): 5 to 23 s each on 4 vCPUs.", "PBEsol+U relaxation (18 atoms, 108 k-points, spin-polarised, 9 steps): 28 s on 16 vCPUs (Intel Xeon).", "PBEsol+U single point with band energies, 2 runs (18 atoms, 192 k-points, spin-polarised): 20 s (bands at 10 k-points) and 42 s (bands at 150 k-points) on 16 vCPUs (Intel Xeon).", "PBEsol+U DFPT permittivity and Born charges with their ground state (18 atoms, 192 k-points, further k-points of its own for the field's response, spin-polarised): 89 s on 16 vCPUs (AMD EPYC).", "phono3py, harmonic phonons, after a fit of force constants to given forces (18 atoms, 405 q-points): 77 s on 16 vCPUs (AMD EPYC).", "phono3py, phonon Boltzmann transport by relaxation times with three-phonon scattering, after a fit of force constants to given forces (18 atoms, 405 q-points): 2.9 min on 16 vCPUs (AMD EPYC).", "Together these used 54 vCPU-hours."]}}